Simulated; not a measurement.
{"formula": "MgIn4S7", "space_group": "P-3m1", "property": "band gap", "method": {"name": "HSE06, without phonons or spin–orbit coupling, but for the values that name the coupling", "program": "dft", "known_error": "In our tests on 150 semiconductors to which it gave 1 to 4 eV, HSE06 missed the measured gap by 0.3 eV on average, and was up to about 1 eV too narrow in ionic ones."}, "notes": ["HSE06's band edges were sought on its k-mesh, at points where the ground state's bands lie at or near their edges, and where its own levels pointed to a narrower gap. So a place that symmetry doesn't fix is usually taken from those bands, and is only rough.", "Coordinates of k are in the reciprocal axes of the conventional cell."], "values": {"band_gap_eV": 1.68, "gap_type": "indirect", "valence_top_at": "near k = (0.04, 0.08, 0.05)", "conduction_bottom_at": "M", "least_direct_gap_eV": 2.09, "least_direct_gap_at": "M", "band_gap_with_spin_orbit_eV": 1.68}, "structure": {"cell": {"a": 3.783, "c": 20.984}, "sites": [["Mg", "1a", 0, 0, 0], ["In", "2d", "1/3", "2/3", 0.1555], ["In", "2d", "1/3", "2/3", 0.4152], ["S", "1b", 0, 0, 0.5], ["S", "2c", 0, 0, 0.214], ["S", "2d", "1/3", "2/3", 0.6435], ["S", "2d", "1/3", "2/3", 0.9305]], "relaxed_in": "r²SCAN+rVV10", "starting_structure": "a calculated one from the Alexandria database"}, "ground_state": {"method": "r²SCAN+rVV10", "program": "dft", "energy_above_hull_meV_per_atom": 48, "band_gap_eV": 1.21, "magnetic_order": "none"}, "notes_on_the_results": {"notes": ["Spin–orbit coupling doesn't change the gap in r²SCAN on this structure, and so is taken not to change HSE06's."]}, "run_times": {"this_property": ["HSE06 single point with band energies (12 atoms, 98 k-points, bands at 3 k-points): 36 s on 16 vCPUs (AMD EPYC).", "r²SCAN single point, 2 runs (12 atoms): 8 s (36 k-points) and 14 s (200 k-points) on 4 vCPUs (AMD EPYC).", "r²SCAN single point with band energies, 3 runs (12 atoms, 36 k-points): from 10 s (bands at 15 k-points) to 13 s (bands at 43 k-points) on 4 vCPUs (AMD EPYC), summing to 35 s.", "r²SCAN+SOC single point with band energies (12 atoms, 36 k-points, with a search for the band edges over many further k-points): 16 s on 16 vCPUs (AMD EPYC).", "Together these used 18 vCPU-minutes.", "Of these, the runs added for a study of the band edges with spin–orbit coupling (methods run: r²SCAN, r²SCAN+SOC) used 8.1 vCPU-minutes.", "A calculation may also rest on runs that weren't added for it."]}}